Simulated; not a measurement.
{"formula": "TmNi2Si2", "space_group": "I4/mmm", "property": "electric field gradients and quadrupole couplings", "method": {"name": "r²SCAN", "program": "our DFT code", "known_error": "In our tests on 74 crystals, 83 quadrupole couplings of various elements lay typically 10% from the measured ones, and within 25% four times in five, though small ones can be far off."}, "notes": ["The gradients are for atoms at rest. Vzz is the tensor's principal value of largest size. A coupling is the size of eQVzz/h, for the isotope's tabulated quadrupole moment Q (Stone, IAEA, INDC(NDS)-0833, 2021).", "The gradient at Ni is less sure than the known error says. In our repeats of gradients over 0.3 × 10²¹ V/m² that passed our other checks, our DFT code's and VASP's sizes differed by over a quarter at 17 of 48 sites of Ni and 12 of 44 of Ir, against 4% of all others.", "In our tests on five metals of lanthanides with 4f in the core, each relaxed in both codes, our DFT code's and VASP's gradients at atoms other than the lanthanide and Pt differed by up to a quarter, and small ones and their asymmetries by more.", "Any hyperfine field from the 4f moments of Tm is left out.", "The remaining notes are on the crystal's structure and ground state.", "Tm is calculated as trivalent, with its 4f electrons held in the core, so their moment and levels are left out. Its PAW file is pslibrary's, regenerated with an added f projector that was set by agreement with VASP."], "caution": "Some of these results are doubtful; see the notes after them.", "structure": {"cell": {"a": 3.908, "c": 9.439}, "sites": [["Tm", "2a", 0, 0, 0], ["Ni", "4d", 0, 0.5, 0.25], ["Si", "4e", 0, 0, 0.3736]], "relaxed_in": "r²SCAN", "starting_structure": "a calculated one from the Materials Project"}, "values": {"sites": {"Tm": {"Vzz_1e21_V_per_m2": null}, "Ni": {"Vzz_1e21_V_per_m2": 0.21, "asymmetry": 0.0, "Vzz_axis": "along c", "isotope": "61Ni", "quadrupole_coupling_size_MHz": 0.822, "highest_NQR_line_MHz": 0.411}, "Si": {"Vzz_1e21_V_per_m2": 1.82, "asymmetry": 0.0}}}, "ground_state": {"method": "r²SCAN", "program": "our DFT code", "energy_above_hull_meV_per_atom": 0, "magnetic_order_without_4f_moments": "none"}, "notes_on_the_results": {"notes": ["In 10²¹ V/m², Vzz comes out as −1.54 (asymmetry 0.00) at Tm. That isn't given as a value, since the 4f electrons are frozen as a round shell, which leaves out their own gradient.", "At Ni, a coarser mesh of k-points changes the gradient by 15%.", "By Löwdin's projections, Ni's d orbitals hold 8.89 electrons, and dxy + dx²−y² − (dxz + dyz)/2 − dz² is +0.01, with z along the axis of Vzz. These counts move charge from anions to cations, so they compare only between sites with like neighbours, and to about 0.03 electron. A positive imbalance makes Vzz more positive, but uneven p orbitals, which aren't counted, often outweigh it.", "At Si, a coarser mesh of k-points may change the gradient by up to a quarter, or by 0.04 × 10²¹ V/m² where it is small."]}, "run_times": {"this_property": ["Our DFT code, r²SCAN single point with electric field gradients, 2 runs (5 atoms): 19 s (3,087 k-points) and 28 s (5,400 k-points) on 4 vCPUs (AMD EPYC).", "Our DFT code, r²SCAN single point (5 atoms, 1,200 k-points): 17 s on 4 vCPUs (Intel Xeon).", "Together these used 4.3 vCPU-minutes."]}}